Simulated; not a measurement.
{"formula": "BaPt2S3", "space_group": "P4_12_12", "property": "Pockels effect", "method": {"name": "r²SCAN perturbation theory for χ⁽²⁾, the Raman tensors, the Born charges and the vibrations at Γ, in a clamped cell at 0 K and at low optical frequency", "program": "The DFT code, with our own scripts for combining those by Veithen, Gonze and Ghosez's formula", "known_error": "In our tests on three crystals whose gaps in r²SCAN are under 1.5 eV, CdSe's r was 0.9 times the measured one, GaAs's 1.4 times, and CuCl's had the wrong sign."}, "notes": ["r is in Voigt's notation, with x, y and z along a, b and c. Symmetry gives the entries that aren't listed, and all change sign in the inverted crystal.", "Each largest value is over all polarisations of the light and directions of the field. The field's sense, which isn't given, is the one that makes r positive, and its parts' signs follow that.", "A field E changes the refractive index n by −n³rE/2.", "The values leave out spin–orbit coupling.", "The remaining notes are on the crystal's structure and ground state.", "The gap in r²SCAN is typically 20 to 30% too narrow, by our tests."], "values": {"largest_r_pm_per_V": 0.46, "largest_n3r_pm_per_V": 10.3, "largest_n3r_over_the_permittivity_along_the_field_pm_per_V": 0.6, "of_the_largest_r": {"light_polarised": "at θ = 45° from z, at any φ", "field": "at θ = 90° from z and at the light's φ plus 90°", "electrons_part_pm_per_V": 0.0, "ions_part_pm_per_V": 0.46, "clamped_permittivity_along_the_field": 17.0, "vibrations_that_give_most": [{"frequency_cm-1": 43, "part_pm_per_V": 0.45, "kinetic_energy": "79% on Ba and 13% on Pt"}, {"frequency_cm-1": 80, "part_pm_per_V": -0.24, "kinetic_energy": "49% on Pt, 37% on Ba and 14% on S"}, {"frequency_cm-1": 53, "part_pm_per_V": 0.13, "kinetic_energy": "70% on Ba and 20% on S"}]}, "r_pm_per_V": {"r41": -0.46}, "electrons_parts_pm_per_V": {"r41": 0.0}, "ions_parts_pm_per_V": {"r41": -0.46}, "refractive_indices_for_light_polarised": {"across c": 2.661, "along c": 2.97}}, "structure": {"cell": {"a": 6.815, "c": 12.387}, "sites": [["Ba", "4a", 0.1768, 0.1768, 0], ["Pt", "8b", 0.0062, 0.25, 0.3749], ["S", "4a", 0.7444, 0.7444, 0], ["S", "8b", 0.165, 0.256, 0.7461]], "relaxed_in": "r²SCAN", "starting_structure": "a measured one from the Crystallography Open Database"}, "ground_state": {"method": "r²SCAN", "program": "dft", "energy_above_hull_meV_per_atom": 0, "magnetic_order": "none"}, "notes_on_the_results": {"notes": ["The electrons' response keeps r²SCAN's own gap, which is about 1.3 eV on its k-mesh, though a mesh can miss the band edges. The cell is clamped, as above its acoustic resonances, so the part that a piezoelectric strain adds is left out.", "An assumed error of 0.06 eV/Å² in the force constants could change the largest r by about 0.05 pm/V.", "The product n³r is largest for about the same light and field as r.", "The ratio of n³r to the clamped permittivity along the field is largest for about the same light and field as r."]}, "run_times": {"this_property": ["r²SCAN DFPT Raman tensors and χ⁽²⁾ with their ground state (24 atoms, 32 k-points, further k-points of its own for the field's response): 3.5 min on 16 vCPUs (AMD EPYC).", "r²SCAN DFPT Γ-point phonons, permittivity and Born charges with their ground state (24 atoms, 36 k-points, further k-points of its own for the field's response): 3.7 min on 16 vCPUs (AMD EPYC).", "Together these used 1.9 vCPU-hours."]}}